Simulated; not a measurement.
{"formula": "Sc6Ni5Ga", "space_group": "Cmmm", "property": "relaxed structure and formation energy", "method": {"name": "r²SCAN", "program": "dft", "known_error": "On alloys and other crystals with few anions or none in our tests, it missed measured formation enthalpies by 0.05 eV per atom and volumes by 1.5% on average. Its competing phases and elements may have used any of our builds. Put on one zero, their energies agreed within 0.13 meV per atom in nine of ten, but about one magnetic run in fifty ended in another state."}, "notes": ["A learned potential took the relaxation's first steps, and DFT finished it. No distortion of lower symmetry was looked for, except any that an order of spins or orbitals brings, so the crystal may be unstable against one.", "The hull is built from a list of measured and predicted phases of these elements, in the same method. Most of those were relaxed by a learned potential and then loosely by DFT, which in a few left the potential's cell as it was.", "In our tests the cohesive energies of 22 transition metals missed by 0.4 eV per atom on average, and a compound carries its elements' errors in proportion.", "The states at the Fermi level are averaged over about 0.1 eV.", "A label such as Sc1 counts that element's sites, in the structure's order.", "The formation energy is relative to hcp Sc (ferromagnetic in r²SCAN, unlike the real metal; the moments lower that metal by about 40 meV per Sc atom), ferromagnetic fcc Ni and α-Ga.", "Our list of phases has no other structure of this formula, so none was compared."], "values": {"formation_energy_eV_per_atom": -0.487, "energy_above_hull_meV_per_atom": 24, "cohesive_energy_eV_per_atom": 4.68, "band_gap_eV": 0.0, "states_at_fermi_level_per_eV_per_atom": 0.7, "unenhanced_sommerfeld_coefficient_mJ_per_K2_per_mol_of_atoms": 1.66, "density_g_per_cm3": 5.43, "volume_Å3_per_atom": 16.12, "magnetic_order": "none", "dimensions_of_bonding": 3, "is_polar": false, "nearest_neighbours_Å": {"Sc–Ni": 2.7, "Sc–Ga": 2.79}, "neighbours": {"Sc1": "6 Ni (4 at 2.72 and 2 at 2.74 Å), 2 Ga at 2.79 Å and 6 Sc (1 at 3.06, 4 at 3.22 and 1 at 3.31 Å)", "Sc2": "7 Ni at 2.70 to 2.79 Å, 1 Ga at 2.81 Å and 6 Sc at 3.10 to 3.23 Å", "Ni1": "8 Sc (4 at 2.72 and 4 at 2.79 Å), 4 Ni at 3.18 Å and 2 Ga at 3.19 Å", "Ni2": "8 Sc (2 at 2.70, 2 at 2.72 and 4 at 2.74 Å) and 6 Ni (4 at 3.18 and 2 at 3.19 Å)", "Ni3": "8 Sc (2 at 2.74, 4 at 2.77 and 2 at 2.78 Å), 2 Ga at 3.13 Å and 4 Ni (2 at 3.19 and 2 at 3.28 Å)", "Ga": "8 Sc (4 at 2.79 and 4 at 2.81 Å) and 6 Ni (4 at 3.13 and 2 at 3.19 Å)"}, "lowest_mixture_of_other_formulas": [{"formula": "ScNi", "space_group": "Pm-3m", "share_of_atoms": 0.722, "formation_energy_eV_per_atom": -0.466, "structure_is_from": "the Materials Project"}, {"formula": "Sc3Ga2", "space_group": "I4/mcm", "share_of_atoms": 0.139, "formation_energy_eV_per_atom": -0.643, "structure_is_from": "the Materials Project"}, {"formula": "Sc2Ni2Ga", "space_group": "Immm", "share_of_atoms": 0.139, "formation_energy_eV_per_atom": -0.615, "structure_is_by_analogy": true}], "energy_above_that_mixture_meV_per_atom": 24}, "structure": {"cell": {"a": 4.502, "b": 13.489, "c": 6.371}, "sites": [["Sc", "4k", 0, 0, 0.2401], ["Sc", "8n", 0, 0.3292, 0.2464], ["Ni", "2b", 0.5, 0, 0], ["Ni", "4i", 0, 0.1665, 0], ["Ni", "4j", 0, 0.1617, 0.5], ["Ga", "2c", 0.5, 0, 0.5]], "relaxed_in": "r²SCAN", "before_relaxation": {"source": "a calculated one from the Alexandria database", "space_group": "Cmmm", "cell": {"a": 4.543, "b": 13.641, "c": 6.366}, "sites": [["Sc", "4k", 0, 0, 0.2403], ["Sc", "8n", 0, 0.3293, 0.2465], ["Ni", "2b", 0.5, 0, 0], ["Ni", "4i", 0, 0.1663, 0], ["Ni", "4j", 0, 0.1614, 0.5], ["Ga", "2c", 0.5, 0, 0.5]]}}, "notes_on_the_results": {"notes": ["The relaxed crystal is itself among the listed phases, one from Alexandria.", "No lower state came from starting with parallel or opposed spins."]}, "run_times": {"relaxation_and_ground_state": ["The learned potential PET-OMat, first guess at the structure, which DFT may not use (12 atoms): 11 s on 4 vCPUs (AMD EPYC).", "r²SCAN single point, 16 runs (12 atoms): from 12 s (162 k-points, light settings) to 1.9 min (162 k-points, spin-polarised, light settings) on 4 vCPUs, summing to 12 min.", "r²SCAN single point, 14 runs: from 7 s (12 atoms, 480 k-points) to 2.1 min (24 atoms, 288 k-points, spin-polarised) on 16 vCPUs, summing to 12 min.", "r²SCAN relaxation, 5 runs (4 steps): from 6 s (12 atoms, 192 k-points) to 78 s (24 atoms, 288 k-points) on 16 vCPUs, summing to 2.8 min.", "r²SCAN single point with band energies (12 atoms, 216 k-points, bands at 214 k-points): 22 s on 16 vCPUs (Intel Xeon).", "Together these used 4.7 vCPU-hours."]}}